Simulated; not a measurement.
{"formula": "SrAuSn2", "space_group": "Cmcm", "property": "Bader charges", "method": {"name": "r²SCAN, with Bader's analysis of the density", "program": "our DFT code", "known_error": "In our tests on over 100 crystals, our DFT code's and VASP's mean charges of an element differed by 0.01 e in the median, and by about 0.3 e at most, in perchlorates, where our DFT code's match a calculation with all the electrons."}, "notes": ["Sites are numbered by element in the order of the structure's list, and are given only where an element's atoms differ by 0.05 e or more.", "A Bader charge is not an oxidation state: in a salt it's usually smaller, and in an alloy it also counts how the atoms share the space.", "Our own script averages the atoms' charges, and gives any maximum of the density on a bond between two like atoms of a non-metal or metalloid to those atoms.", "Electrons between the atoms, as in an electride, count as an atom's unless the density has a maximum there.", "The values leave out spin–orbit coupling.", "The remaining notes are on the crystal's structure and ground state.", "r²SCAN puts grey tin, the reference for Sn, about 0.1 eV per atom too far below white tin, the metal (against the real difference in Mehl et al., arXiv:2010.07168). So a metal's formation energy can be about 0.1 eV too high for each Sn atom, as our fit to measured intermetallics also finds, with a wide scatter. That changes its energy above the hull only where elemental Sn is a competing phase."], "structure": {"cell": {"a": 4.701, "b": 20.276, "c": 4.641}, "sites": [["Sr", "4c", 0, 0.1071, 0.25], ["Au", "4c", 0, 0.3286, 0.25], ["Sn", "4c", 0, 0.4605, 0.25], ["Sn", "4c", 0, 0.7504, 0.25]], "relaxed_in": "r²SCAN", "starting_structure": "a calculated one from the Materials Cloud three-dimensional crystals database, as copied in the data set Massive Atomic Diversity"}, "values": {"mean_charges_e": {"Sr": 1.43, "Au": -1.15, "Sn": -0.14}, "charges_of_unlike_sites_e": {"Sn1": -0.53, "Sn2": 0.24}, "mean_basin_volumes_Å3": {"Sr": 21.0, "Au": 29.2, "Sn": 30.2}}, "ground_state": {"method": "r²SCAN", "program": "our DFT code", "energy_above_hull_meV_per_atom": 10, "magnetic_order": "none"}, "run_times": {"this_property": ["Our DFT code, r²SCAN single point with Bader charges (8 atoms, 432 k-points): 15 s on 4 vCPUs (AMD EPYC)."]}}